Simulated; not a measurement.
{"formula": "LiVO(PO4)", "space_group": "Pnma", "property": "Bader charges", "method": {"name": "r²SCAN+U (U = 1 eV on V), with Bader's analysis of the density", "program": "our DFT code", "known_error": "In our tests on over 100 crystals, our DFT code's and VASP's mean charges of an element differed by 0.01 e in the median, and by about 0.3 e at most, in perchlorates, where our DFT code's match a calculation with all the electrons."}, "notes": ["Sites are numbered by element in the order of the structure's list, and are given only where an element's atoms differ by 0.05 e or more.", "A Bader charge is not an oxidation state: in a salt it's usually smaller, and in an alloy it also counts how the atoms share the space.", "Our own script averages the atoms' charges, and gives any maximum of the density on a bond between two like atoms of a non-metal or metalloid to those atoms.", "The remaining notes are on the crystal's structure and ground state.", "r²SCAN+U can choose the wrong magnetic order, or give one to a crystal that really has none.", "A U can give moments to a compound with one d electron that really has none, as it does the metal SrVO₃, and VO₂, whose ions really pair."], "values": {"mean_charges_e": {"Li": 0.91, "V": 2.23, "P": 3.9, "O": -1.41}, "charges_of_unlike_sites_e": {"O1": -1.47, "O2": -1.53, "O3": -1.04, "O4": -1.5}, "mean_basin_volumes_Å3": {"Li": 3.0, "V": 7.1, "P": 2.7, "O": 14.2}}, "structure": {"cell": {"a": 7.374, "b": 6.297, "c": 7.215}, "sites": [["Li", "4a", 0, 0, 0], ["V", "4c", 0.1716, 0.25, 0.2792], ["P", "4c", 0.3744, 0.25, 0.8742], ["O", "4c", 0.0467, 0.25, 0.5097], ["O", "4c", 0.2035, 0.25, -0.0012], ["O", "4c", 0.3864, 0.25, 0.3413], ["O", "8d", 0.1286, 0.5555, 0.245]], "relaxed_in": "r²SCAN+U (U = 1 eV on V)", "starting_structure": "a calculated one from the Materials Project"}, "ground_state": {"method": "r²SCAN+U", "program": "our DFT code", "energy_above_hull_meV_per_atom": 0, "magnetic_order": "antiferromagnetic"}, "run_times": {"this_property": ["Our DFT code, r²SCAN+U single point with Bader charges (32 atoms, 120 k-points, spin-polarised): 79 s on 16 vCPUs (AMD EPYC)."]}}